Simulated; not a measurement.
{"formula": "K5Ti3F14", "space_group": "P4/mnc", "property": "magnetic ground state among collinear orders", "method": {"name": "r²SCAN+U (U = 1.4 eV on Ti)", "program": "dft", "known_error": "On oxides and halides with a U in our tests, it told rightly whether a magnet has a net moment or is an antiferromagnet in 158 of 184, missed measured ordered moments by 0.3 μB on average, and gave an order to 10 of 11 that really have none. Its competing phases and elements may have used any of our builds. Put on one zero, their energies agreed within 0.13 meV per atom in nine of ten, but about one magnetic run in fifty ended in another state."}, "notes": ["The moments are spins alone, and a site's is that within a sphere whose radius is about 0.4 of its atom's shortest bond.", "A label such as Ti1 counts that element's sites, in the structure's order.", "In our tests on five chlorides and bromides, the gap in r²SCAN with a U was up to 1.5 eV too narrow. We have tested no fluoride, whose gap may be several eV too narrow.", "A U can give moments to a compound with one d electron that really has none, as it does the metal SrVO₃, and VO₂, whose ions really pair."], "caution": "Some of these results are doubtful; see the notes after them.", "structure": {"cell": {"a": 7.744, "c": 11.601}, "sites": [["K", "2a", 0, 0, 0], ["K", "8g", 0.2143, 0.7143, 0.25], ["Ti", "2b", 0, 0, 0.5], ["Ti", "4c", 0, 0.5, 0], ["F", "4e", 0, 0, 0.3336], ["F", "8h", 0.2514, 0.576, 0], ["F", "16i", 0.0458, 0.3206, 0.1147]], "relaxed_in": "r²SCAN+U (U = 1.4 eV on Ti)", "starting_structure": "a calculated one from the Materials Project"}, "values": {"magnetic_order": "ferromagnetic", "kind_of_order_is_decided_in_this_method": false, "net_moment_μB_per_formula_unit": 3.0, "magnetisation_T": 0.1, "site_moments_μB": {"Ti1": 0.72, "Ti2": 0.72}, "list_of_orders": [{"order": "parallel spins", "energy_meV_per_magnetic_atom": 0}, {"order": "spins opposed in none of the Ti1–Ti2 pairs at 3.87 Å, half of the Ti2–Ti2 pairs at 5.80 Å and half of the Ti1–Ti2 pairs at 6.97 Å", "energy_meV_per_magnetic_atom": 0.0}, {"order": "spins opposed in none of the Ti1–Ti2 pairs at 3.87 Å, all of the Ti2–Ti2 pairs at 5.80 Å and all of the Ti1–Ti2 pairs at 6.97 Å", "energy_meV_per_magnetic_atom": 0.0}, {"order": "spins opposed in all of the Ti1–Ti2 pairs at 3.87 Å, none of the Ti2–Ti2 pairs at 5.80 Å and all of the Ti1–Ti2 pairs at 6.97 Å", "energy_meV_per_magnetic_atom": 5.8}]}, "ground_state": {"method": "r²SCAN+U", "program": "dft", "energy_above_hull_meV_per_atom": 0}, "notes_on_the_results": {"notes": ["By their coarse meshes of k-points, the list's energies can be several meV off.", "The magnetic order is undecided, since the lowest states are too close to rank with confidence. One of them has opposed spins and no net moment, and the values are for another. The pairs that F bridges at over 140° are Ti–F–Ti at 3.87 Å (146°).", "This is the lowest state found from 19 collinear starts. The list's distances and energies, per Ti, are from rougher runs with fewer k-points, on the structure relaxed from parallel spins. With the full k-points, and relaxed only where that promised a gain, the best other state (spins opposed in none of the Ti1–Ti2 pairs at 3.87 Å, all of Ti2–Ti2 at 5.80 Å and all of Ti1–Ti2 at 6.97 Å) lies within 0.1 meV per Ti of it. The list leaves out further states, from +1.4 up.", "The electrons with a U may settle in several states, and this is the lowest that a search found in this cell."]}}